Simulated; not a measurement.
{"formula": "SrHo2CuO5", "space_group": "Pnma", "property": "Bader charges", "method": {"name": "r²SCAN+U (U = 3 eV on Cu), with Bader's analysis of the density", "program": "our DFT code", "known_error": "In our tests on ten compounds of lanthanides with 4f in the core, our DFT code's charge on the lanthanide was 0.03 to 0.08 e higher than VASP's, and no other element's differed by more."}, "notes": ["Sites are numbered by element in the order of the structure's list, and are given only where an element's atoms differ by 0.05 e or more.", "A Bader charge is not an oxidation state: in a salt it's usually smaller, and in an alloy it also counts how the atoms share the space.", "Our own script averages the atoms' charges, and gives any maximum of the density on a bond between two like atoms of a non-metal or metalloid to those atoms.", "The remaining notes are on the crystal's structure and ground state.", "Ho is calculated as trivalent, with its 4f electrons held in the core, so their moment and levels are left out. Its PAW file is pslibrary's, regenerated with an added f projector that was set by agreement with VASP.", "In our tests on ten oxides and oxychlorides of divalent Cu, the gap in r²SCAN with a U missed measured ones by 0.4 eV on average, and was from 1.0 too narrow to 0.4 too wide.", "r²SCAN+U can choose the wrong magnetic order, or give one to a crystal that really has none."], "structure": {"cell": {"a": 11.949, "b": 5.578, "c": 7.049}, "sites": [["Sr", "4c", 0.0887, 0.25, 0.0797], ["Ho", "4c", 0.2124, 0.25, 0.6161], ["Ho", "4c", 0.4266, 0.25, 0.8955], ["Cu", "4c", 0.3382, 0.25, 0.2837], ["O", "4c", 0.4046, 0.25, 0.5749], ["O", "8d", 0.0665, 0.5072, 0.6662], ["O", "8d", 0.2244, 0.0052, 0.3519]], "relaxed_in": "r²SCAN+U (U = 3 eV on Cu)", "starting_structure": "a measured one from the Crystallography Open Database"}, "values": {"mean_charges_e": {"Sr": 1.61, "Ho": 2.14, "Cu": 1.07, "O": -1.39}, "charges_of_unlike_sites_e": {"O1": -1.45, "O2": -1.37, "O3": -1.39}, "mean_basin_volumes_Å3": {"Sr": 17.4, "Ho": 12.4, "Cu": 9.6, "O": 13.1}}, "ground_state": {"method": "r²SCAN+U", "program": "our DFT code", "energy_above_hull_meV_per_atom": 22, "magnetic_order_without_4f_moments": "antiferromagnetic"}, "run_times": {"this_property": ["Our DFT code, r²SCAN+U single point with Bader charges (72 atoms, 48 k-points, spin-polarised): 2.6 min on 16 vCPUs (AMD EPYC)."]}}